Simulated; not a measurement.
{"formula": "Ba3Zn3Ge2", "space_group": "Cmcm", "property": "plasma frequency and Fermi velocity", "method": {"name": "r²SCAN", "program": "The DFT code and BoltzTraP2 26.3.1", "known_error": "In our tests on 28 metals, its plasma frequencies missed the measured ones by 13% in the median and were mostly too high, most of all in the magnets Fe and FeSn, at 1.7 and 2.6 times the measured."}, "notes": ["BoltzTraP2 interpolated the bands from 1455 irreducible k-points. The sums over the Fermi surface are at 300 K, without spin–orbit coupling. The plasma frequency is Drude's, unscreened. All electrons are taken to have one mean free path λ, which isn't calculated. Correlations that make electrons heavier are left out."], "values": {"plasma_frequency_eV": 1.76, "rms_fermi_velocity_1e5_m_per_s": 2.69, "resistivity_times_mean_free_path_1e-16_ohm_m2": 46.2, "lowest_plasma_frequency_eV": 1.3, "highest_plasma_frequency_eV": 2.09, "resistivity_times_mean_free_path_along_best_axis_1e-16_ohm_m2": 33.3, "resistivity_times_mean_free_path_along_worst_axis_1e-16_ohm_m2": 79.4}, "structure": {"cell": {"a": 4.404, "b": 12.559, "c": 17.175}, "sites": [["Ba", "4c", 0, 0.0492, 0.25], ["Ba", "8f", 0, 0.3466, 0.0908], ["Zn", "4c", 0, 0.7575, 0.25], ["Zn", "8f", 0, 0.0697, 0.0563], ["Ge", "8f", 0, 0.3637, 0.6128]], "relaxed_in": "r²SCAN", "starting_structure": "a calculated one from the Alexandria database"}, "ground_state": {"method": "r²SCAN", "program": "dft", "energy_above_hull_meV_per_atom": 73, "magnetic_order": "none"}, "notes_on_the_results": {"notes": ["The plasma frequency is 2.09 eV along a, 1.79 along c and 1.30 along b, with a root mean square of 1.76. On their own k-mesh, these sums have 0.49 states per eV and atom at the Fermi level.", "The resistivity times λ is 33.3 × 10⁻¹⁶ Ω m² along a, 45.0 along c and 79.4 along b, with a harmonic mean of 46.2."]}, "run_times": {"this_property": ["r²SCAN single point with band energies, 9 runs (16 atoms, 120 k-points): from 16 s (bands at 48 k-points) to 2.0 min (bands at 1,455 k-points) on 16 vCPUs (AMD EPYC), summing to 7.1 min.", "BoltzTraP2, band interpolation and Boltzmann transport, 5 runs (16 atoms): from 2 s (7 bands, 48 irreducible k-points) to 11 s (8 bands, 1,455 irreducible k-points) on 4 vCPUs (AMD EPYC), summing to 22 s.", "Together these used 1.9 vCPU-hours."]}}